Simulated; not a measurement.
{"formula": "SrCaSn2Cl8", "space_group": "P-1", "property": "electric field gradients and quadrupole couplings", "method": {"name": "r²SCAN+rVV10", "program": "dft", "known_error": "In our tests on 74 crystals, 83 quadrupole couplings of various elements lay typically 10% from the measured ones, and within 25% four times in five, though small ones can be far off."}, "notes": ["The gradients are for atoms at rest. Vzz is the tensor's principal value of largest size. A coupling is the size of eQVzz/h, for the isotope's tabulated quadrupole moment Q (Stone, IAEA, INDC(NDS)-0833, 2021). A site's number counts its element's sites in the structure's order.", "Spin–orbit coupling is left out, which can move the gradients at and beside Sn. In our tests it moved some heavy elements' by next to nothing, and Bi's in Bi₂Se₃ by over half.", "The remaining notes are on the crystal's structure and ground state.", "The gap of a halide in r²SCAN+rVV10 is typically 25 to 35% too narrow, by our tests."], "caution": "Some of these results are doubtful; see the notes after them.", "structure": {"cell": {"a": 5.989, "b": 6.671, "c": 8.835, "alpha": 90.57, "beta": 90.53, "gamma": 90.25}, "sites": [["Sr", "1a", 0, 0, 0], ["Ca", "1b", 0, 0, 0.5], ["Sn", "2i", 0.5249, 0.5041, 0.2558], ["Cl", "2i", 0.2072, 0.19, 0.2641], ["Cl", "2i", 0.2703, 0.1128, 0.7412], ["Cl", "2i", 0.2549, 0.6654, 0.4541], ["Cl", "2i", 0.2614, 0.6464, 0.0442]], "relaxed_in": "r²SCAN+rVV10", "starting_structure": "a calculated one from the Alexandria database"}, "values": {"sites": {"Sr": {"Vzz_1e21_V_per_m2": 4.11, "asymmetry": 0.65, "isotope": "87Sr", "quadrupole_coupling_size_MHz": 30.3, "highest_NQR_line_MHz": 4.88}, "Ca": {"Vzz_1e21_V_per_m2": -1.13, "asymmetry": 0.77, "isotope": "43Ca", "quadrupole_coupling_size_MHz": 1.12, "highest_NQR_line_MHz": 0.225}, "Sn": {"Vzz_1e21_V_per_m2": -7.57, "asymmetry": 0.33}, "Cl1": {"Vzz_1e21_V_per_m2": -6.12, "asymmetry": 0.88, "Vzz_axis": "at 90° to its shortest bond (to Ca)", "isotope": "35Cl", "quadrupole_coupling_size_MHz": 12.1, "highest_NQR_line_MHz": 6.78}, "Cl2": {"Vzz_1e21_V_per_m2": -5.23, "asymmetry": 0.84, "Vzz_axis": "at 72° to its shortest bond (to Ca)", "isotope": "35Cl", "quadrupole_coupling_size_MHz": 10.3, "highest_NQR_line_MHz": 5.74}, "Cl3": {"Vzz_1e21_V_per_m2": 9.39, "asymmetry": 0.59, "Vzz_axis": "towards a neighbouring Sn", "isotope": "35Cl", "quadrupole_coupling_size_MHz": 18.6, "highest_NQR_line_MHz": 9.8}, "Cl4": {"Vzz_1e21_V_per_m2": 8.51, "asymmetry": 0.46, "Vzz_axis": "towards a neighbouring Sn", "isotope": "35Cl", "quadrupole_coupling_size_MHz": 16.8, "highest_NQR_line_MHz": 8.7}}}, "ground_state": {"method": "r²SCAN+rVV10", "program": "dft", "energy_above_hull_meV_per_atom": 58, "magnetic_order": "none"}, "notes_on_the_results": {"notes": ["By Löwdin's projections, Cl1's p orbital along the axis of Vzz holds 1.91 electrons, and the two across it 1.80 each on average; Cl3's p orbital along the axis of Vzz holds 1.71 electrons, and the two across it 1.89 each on average; Cl4's p orbital along the axis of Vzz holds 1.71 electrons, and the two across it 1.88 each on average. These counts move charge from anions to cations, so they compare only between sites with like neighbours, and to about 0.03 electron. In our tests an imbalance of under 0.2 electron followed the gradient poorly.", "Where the asymmetry is near 1, Vzz's sign and axis say little."]}, "run_times": {"this_property": ["r²SCAN+rVV10 single point with electric field gradients (12 atoms, 120 k-points): 13 s on 16 vCPUs (Intel Xeon).", "r²SCAN+rVV10 single point (12 atoms, 120 k-points): 23 s on 16 vCPUs (Intel Xeon).", "Together these used 9.6 vCPU-minutes."]}}